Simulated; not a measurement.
{"formula": "BaLa2ZnS5", "space_group": "I4/mcm", "property": "point defect", "of": {"defect": "F on S's site", "site": ["S", "4c", 0, 0, 0]}, "method": {"name": "HSE06 supercell at one k-point, with the atoms held where r²SCAN left them after a search in PBEsol, and corrected for its size", "program": "VASP 6.6.1, with our DFT code for the band gap and the permittivities, and pydefect 0.10.1 for the correction", "known_error": "Twenty donors' levels were 0.13 eV from measured ones on average, but the eight deeper than 0.1 eV were 0.3 off and the worst 1.2."}, "notes": ["Charges from +1 to −1 were calculated, in a supercell of 72 atoms whose images lie 11.3 Å apart. There, at one mean-value k-point, away from Γ, VASP relaxed twelve defect structures with PBEsol, and then, with r²SCAN, the best at each charge that the defect held. A relaxation stops, often at its first step in the second functional, once it is predicted to gain under 4 meV more in the first or 8 meV in the second, and that gain is counted. One that runs out of steps may have up to 50 meV left. The size correction (after Kumagai and Oba) uses a static permittivity of 20 to 22 by axis. Of two sites it is on the one that is lowest at a charge of +1, by 0.07 eV in PBEsol. Its other charges were started only there, and on another site its levels may differ.", "Only the nearest neighbours are listed, so longer bonds may be left out.", "A shallow level's depth isn't the hybrid's own, since the model takes its mass and permittivity from the study in r²SCAN.", "The remaining notes are on the crystal's structure and ground state.", "The gap in r²SCAN is typically 20 to 30% too narrow, by our tests."], "caution": "Some of these results are doubtful; see the notes after them.", "values": {"host_band_gap_eV": 2.33, "stable_charges": [1, 0], "transition_levels": [{"charges": "+1/0", "above_valence_band_eV": 2.32, "below_conduction_band_eV": 0.02, "kind": "shallow donor"}]}, "structure": {"cell": {"a": 8.009, "c": 13.671}, "sites": [["Ba", "4a", 0, 0, 0.25], ["La", "8h", 0.1632, 0.6632, 0], ["Zn", "4b", 0, 0.5, 0.25], ["S", "4c", 0, 0, 0], ["S", "16l", 0.1495, 0.6495, 0.3633]], "relaxed_in": "r²SCAN", "starting_structure": "a measured one from the Crystallography Open Database"}, "ground_state": {"method": "r²SCAN", "program": "our DFT code", "energy_above_hull_meV_per_atom": 0, "magnetic_order": "none"}, "notes_on_the_results": {"notes": ["VASP then ran HSE06 on two of the defect's structures and on the perfect cell, with the atoms held. Those are the states that were stable in r²SCAN or might become so, and the hybrid hasn't tested any other charge. The valence-band top is the perfect cell's highest level, moved by r²SCAN's step from its k-point to the true top, and the gap of 2.3 eV is HSE06's by our DFT code.", "As the Fermi level rises through the gap, the defect's charge goes from +1 to 0. (+1/0) is shallow: no deeper state of its electron was found, and a hydrogen-like model with a calculated band mass of 0.54 free-electron masses binds it by roughly 0.017 eV. No negative state was found to be stable in the gap.", "Counting from the valence-band top, the study from r²SCAN's energies, in the same gap, has (+1/0) shallow, about 0.017 eV from the conduction-band bottom by a hydrogen-like model.", "At a charge of +1, it has 2 La at 2.47 Å, 6 S at 3.07 to 3.56 Å and 2 Ba at 3.56 to 3.60 Å, where S had 4 La at 3.00 Å, 2 Ba at 3.42 Å and 8 S at 3.58 Å (of which 2 La are now 3.66 to 3.71 Å away and 2 S are now 3.98 Å away), and lies 0.7 Å off the site.", "Much of the conduction-band bottom lies on La, whose 4f levels r²SCAN misplaces, so the defect's levels are less sure than usual. At a charge of −1 the extra electrons spread widely from each of the search's usual starting structures that settled in PBEsol, whose conduction band lies too low. So four distorted starting structures were relaxed again at a k-point where that band lies 0.52 eV higher. None gave a settled structure with those electrons localised in the gap. A DX centre isn't ruled out."]}, "run_times": {"this_property": ["Our DFT code, r²SCAN single point (18 atoms, 3×3×3 k-mesh): 11 s on 4 vCPUs (AMD EPYC).", "Our DFT code, HSE06 single point with band energies (18 atoms, 3×3×3 k-mesh, bands at 1 k-point): 1.8 min on 16 vCPUs (AMD EPYC).", "Our DFT code, r²SCAN single point with band energies (18 atoms, 75 k-points, bands at 4 k-points): 19 s on 4 vCPUs (AMD EPYC).", "Our DFT code, r²SCAN DFPT Γ-point phonons, permittivity and Born charges with their ground state (18 atoms, 32 k-points, further k-points of its own for the field's response): 43 s on 16 vCPUs (AMD EPYC).", "pydefect, finite-size charge corrections, 14 runs: 2 to 5 s each on 4 vCPUs, summing to 47 s.", "Its runs, timed or not, include those on the perfect crystal, and the semilocal search for the defect's structures."]}}